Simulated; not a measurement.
{"formula": "LiBe2AlS4", "space_group": "I-42m", "property": "band gap", "method": {"name": "HSE06, without phonons or spin–orbit coupling, but for the values that name the coupling", "program": "dft", "known_error": "In our tests on crystals other than halides to which it gave 4 to 6 eV, HSE06 missed 14 measured band gaps by 0.4 eV on average, nearly always too narrow, and 28 edges of absorption by as much, either way."}, "values": {"band_gap_eV": 4.22, "gap_type": "direct", "valence_top_at": "Γ", "conduction_bottom_at": "Γ", "least_direct_gap_eV": 4.22, "band_gap_with_spin_orbit_eV": 4.2}, "structure": {"cell": {"a": 5.103, "c": 10.278}, "sites": [["Li", "2a", 0, 0, 0], ["Be", "4d", 0, 0.5, 0.25], ["Al", "2b", 0, 0, 0.5], ["S", "8i", 0.2441, 0.2441, 0.3632]], "relaxed_in": "r²SCAN", "starting_structure": "a calculated one from the Alexandria database"}, "ground_state": {"method": "r²SCAN", "program": "dft", "energy_above_hull_meV_per_atom": 56, "band_gap_eV": 3.7, "magnetic_order": "none"}, "notes_on_the_results": {"notes": ["The gap with spin–orbit coupling is HSE06's, less the 0.02 eV that the coupling takes from the gap in r²SCAN on this structure."]}, "run_times": {"this_property": ["HSE06 single point with band energies (8 atoms, 75 k-points, bands at 3 k-points): 10 s on 16 vCPUs (Intel Xeon).", "r²SCAN+SOC single point with band energies (8 atoms, 75 k-points, with a search for the band edges over many further k-points): 10 s on 16 vCPUs (Intel Xeon).", "Together these used 5.3 vCPU-minutes.", "Of these, the runs added for a study of the band edges with spin–orbit coupling (methods run: r²SCAN+SOC) used 2.7 vCPU-minutes.", "A calculation may also rest on runs that weren't added for it."]}}